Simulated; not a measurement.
{"formula": "Zr2CuGa2", "space_group": "C2/m", "property": "electric field gradients and quadrupole couplings", "method": {"name": "r²SCAN", "program": "dft", "known_error": "In our tests on 74 crystals, 83 quadrupole couplings of various elements lay typically 10% from the measured ones, and within 25% four times in five, though small ones can be far off."}, "notes": ["The gradients are for atoms at rest. Vzz is the tensor's principal value of largest size. A coupling is the size of eQVzz/h, for the isotope's tabulated quadrupole moment Q (Stone, IAEA, INDC(NDS)-0833, 2021). A site's number counts its element's sites in the structure's order."], "values": {"sites": {"Zr1": {"Vzz_1e21_V_per_m2": -4.21, "asymmetry": 0.33, "isotope": "91Zr", "quadrupole_coupling_size_MHz": 17.9, "highest_NQR_line_MHz": 5.27}, "Zr2": {"Vzz_1e21_V_per_m2": 5.24, "asymmetry": 0.52, "isotope": "91Zr", "quadrupole_coupling_size_MHz": 22.3, "highest_NQR_line_MHz": 6.39}, "Cu": {"Vzz_1e21_V_per_m2": 1.96, "asymmetry": 0.04, "Vzz_axis": "at 82° to its shortest bond (to Ga)", "isotope": "63Cu", "quadrupole_coupling_size_MHz": 10.4, "highest_NQR_line_MHz": 5.2}, "Ga1": {"Vzz_1e21_V_per_m2": 5.63, "asymmetry": 0.43, "isotope": "69Ga", "quadrupole_coupling_size_MHz": 23.3, "highest_NQR_line_MHz": 12.0}, "Ga2": {"Vzz_1e21_V_per_m2": 3.92, "asymmetry": 0.74, "isotope": "69Ga", "quadrupole_coupling_size_MHz": 16.2, "highest_NQR_line_MHz": 8.83}}}, "structure": {"cell": {"a": 10.016, "b": 4.069, "c": 9.661, "beta": 117.29}, "sites": [["Zr", "4i", 0.0033, 0, 0.3231], ["Zr", "4i", 0.1832, 0, 0.0969], ["Cu", "4i", 0.278, 0, 0.653], ["Ga", "4i", 0.356, 0, 0.4351], ["Ga", "4i", 0.4767, 0, 0.1183]], "relaxed_in": "r²SCAN", "starting_structure": "a calculated one from the Alexandria database"}, "ground_state": {"method": "r²SCAN", "program": "dft", "energy_above_hull_meV_per_atom": 6, "magnetic_order": "none"}, "notes_on_the_results": {"notes": ["By Löwdin's projections, Cu's d orbitals hold 9.65 electrons, and dxy + dx²−y² − (dxz + dyz)/2 − dz² is −0.03, with z along the axis of Vzz. These counts move charge from anions to cations, so they compare only between sites with like neighbours, and to about 0.03 electron. A positive imbalance makes Vzz more positive, but uneven p orbitals, which aren't counted, often outweigh it.", "At Zr1, Zr2, Ga1 and Ga2, a coarser mesh of k-points may change the gradient by up to a quarter, or by 0.04 × 10²¹ V/m² where it is small."]}, "run_times": {"this_property": ["r²SCAN single point with electric field gradients, 2 runs (10 atoms): 24 s (1,080 k-points) and 44 s (2,240 k-points) on 16 vCPUs (AMD EPYC).", "r²SCAN single point (10 atoms, 540 k-points): 21 s on 16 vCPUs (AMD EPYC).", "Together these used 24 vCPU-minutes."]}}